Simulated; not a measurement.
{"formula": "Ti2NbZnN", "space_group": "P4/mmm", "property": "optical response and colour of a metal", "method": {"name": "r²SCAN", "program": "dft", "known_error": "In our tests on 21 metals, its reflectance near 633 nm missed the measured one by 4 percentage points in the median, but by 19 to 28 in copper, TiN and AuAl₂, and in an earlier test by 38 in VN."}, "notes": ["The spectrum is that of independent particles, without local fields or spin–orbit coupling. The free electrons' damping isn't calculated, but taken as 0.1 eV. The transitions between bands are smeared by 0.1 eV, and their lifetimes, which would smooth peaks and dips, are left out.", "A reflectance is a flat surface's at normal incidence, and the colour is that of its mirror reflection in daylight. They and ε are means over polarisations. The film is free-standing and has that mean ε, and the sunlight is AM1.5G. The sphere is far smaller than the wavelength, and a value for a range is a mean over photon energy.", "The lowest plasmon is taken as the first energy at which ε₁ rises through zero with an ε₂ under 2, or under 5 if that zero is sharp. The strongest peak of energy loss can lie far higher. Over 8 eV ε₁ often grazes zero, so the plasmon can be many eV wide, and another zero could have counted. Its energy hasn't been tested against measurement."], "values": {"unscreened_plasma_energy_of_free_electrons_eV": 2.13, "least_unscreened_plasma_energy_over_polarisations_eV": 1.89, "polarisation_of_plasmon_and_onset": "along c", "lowest_plasmon_eV": 9.86, "interband_onset_eV": null, "reflectance_percent": {"450 nm": 54, "550 nm": 55, "633 nm": 55, "650 nm": 55}, "permittivity_at_633_nm": {"ε1": 7.3, "ε2": 27}, "interband_ε2": {"0.5 eV": 63, "0.75 eV": 45, "1 eV": 28, "1.25 eV": 24, "1.5 eV": 23, "2 eV": 27, "3 eV": 18, "5 eV": 7.2}, "colour_CIELAB": {"L*": 79, "a*": 1, "b*": 0, "C*": 1}, "sunlight_absorbed_by_an_opaque_piece_percent": 45, "daylight_through_a_10_nm_film_percent": 18, "width_of_hyperbolic_range_eV": 0.0, "absorption_of_a_small_sphere_in_water_um2_per_um3": {"400 to 700 nm": 12, "700 to 1350 nm": 4.5}, "mean_interband_ε2_from_800_to_2500_nm": 35}, "structure": {"cell": {"a": 4.027, "c": 4.343}, "sites": [["Ti", "2e", 0, 0.5, 0.5], ["Nb", "1a", 0, 0, 0], ["Zn", "1c", 0.5, 0.5, 0], ["N", "1b", 0, 0, 0.5]], "relaxed_in": "r²SCAN", "starting_structure": "a calculated one from the Alexandria database"}, "ground_state": {"method": "r²SCAN", "program": "dft", "energy_above_hull_meV_per_atom": 115, "magnetic_order": "none"}, "notes_on_the_results": {"notes": ["The free electrons' plasma energy is 2.13 eV (1.9 across c and 2.5 along c). The plasmon is given for light polarised along c, where the crystal conducts best. That polarisation's ε₁ first rises through zero at 0.34 eV, but with an ε₂ of 81 that is too damped to count as a plasmon. The lowest zero that is sharp, or has little loss, is the plasmon at 9.86 eV.", "Up to 8 eV, the mean ε₂ of the transitions between bands has local peaks of 64 at 0.5 eV and 11 at 6.4 eV. For light polarised along c, the ε₂ of the transitions between bands is already over 1 at 0.3 eV, the lowest energy that is looked at, so no onset is given. A clear window, in which it stays under 1 just above the plasmon, is looked for only where the plasmon lies under 5 eV.", "At 633 nm, depending on the polarisation, it reflects 56% across c and 53% along c, a contrast of 3 points.", "Between 0.5 and 5 eV, a small sphere of it in water absorbs with its most prominent peak at 4.36 eV, where its cross-section for each volume is 62 μm² per μm³ and ε is −2.5 + 7.0i for the polarisation that absorbs most. The sphere's plasmon needs ε₁ near −3.5 and a small ε₂.", "From 6.21 eV to 6.62 eV, ε₁ is negative for one polarisation and positive for another, and that is the widest of several such stretches. But to count as hyperbolic it has to be larger in size than ε₂ in both, and no such range is 0.05 eV wide. Within that stretch it comes nearest at 6.43 eV, where ε is −2.9 + 11i across c and 2.7 + 10i along c."]}, "run_times": {"this_property": ["r²SCAN single point with independent-particle optics (5 atoms, 810 k-points, 405-point k-mesh for the optics, 66 bands, k·p interpolation between the k-points): 27 s on 4 vCPUs (AMD EPYC)."]}}